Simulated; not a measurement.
{"formula": "Mn3GeS7", "space_group": "P1", "property": "orbital make-up of the electronic states", "method": {"name": "r²SCAN+rVV10, with Löwdin's projections of the states", "program": "our DFT code", "known_error": "In our tests on 61 crystals, our DFT code and VASP agreed within 0.05 eV on a centre and 1 point on a share nine times in ten, but another choice of orbitals often changes a share by 10 to 60% of itself, and typically moves a centre by 0.1 eV, or by 0.3 for an early metal's d and 0.7 for a metal's p."}, "notes": ["Our DFT code projects the states on free atoms' orbitals, made orthogonal by Löwdin's method, and our own script averages over energy, so counts and shares are approximate.", "A shell's centre is the mean energy of the middle 80% of its filled states, over all its element's atoms, and its marks are the means around their 10% and 90% points. Its count includes its share of the bonds, so a formally empty shell has one too.", "Energies are from the valence-band top, and states are counted down to −12 eV, or −17 for Ge 4s, Ge 4p and S 3p. A shell may have gaps between its marks, so its centre is a mean and needn't be a level. Weight in a distant band can pull a mark far out, and the centre too.", "The shares of the highest filled and the lowest empty state are means over any states that are degenerate with them. Those within 0.3 eV can differ, since a flatter band nearby can outweigh that state.", "The rest of the states lies in shells that aren't named, such as most elements' outer s, or in no orbital, as between the atoms. Most metals' empty p shells aren't projected on, so their neighbours' counts and shares take in part of that weight.", "The remaining notes are on the crystal's structure and ground state.", "Without a U, the gap in r²SCAN+rVV10 of a compound with moments on an open d shell can be several times too narrow.", "r²SCAN+rVV10 can choose the wrong magnetic order, or give one to a crystal that really has none."], "values": {"filled_shells": {"Mn 3d": {"electrons_per_atom": 5.3, "centre_eV": -3.32, "lower_mark_eV": -4.9, "upper_mark_eV": -1.5}, "Ge 4s": {"electrons_per_atom": 1.2, "centre_eV": -10.12, "lower_mark_eV": -14.9, "upper_mark_eV": -6.0}, "Ge 4p": {"electrons_per_atom": 2.2, "centre_eV": null, "lower_mark_eV": null, "upper_mark_eV": -2.6}, "S 3p": {"electrons_per_atom": 4.6, "centre_eV": -3.11, "lower_mark_eV": -5.5, "upper_mark_eV": -1.0}}, "shares_within_0.3_eV_of_the_valence_band_top_percent": {"S 3p": 66, "Mn 3d": 28, "Ge 4p": 1, "the rest": 5}, "shares_within_0.3_eV_of_the_conduction_band_bottom_percent": {"S 3p": 51, "Mn 3d": 41, "Ge 4p": 1, "Ge 4s": 1, "the rest": 6}, "shares_of_the_highest_filled_state_percent": {"S 3p": 69, "Mn 3d": 27, "Ge 4p": 1, "the rest": 4}, "shares_of_the_lowest_empty_state_percent": {"S 3p": 49, "Mn 3d": 43, "Ge 4p": 1, "the rest": 7}}, "structure": {"cell": {"a": 5.893, "b": 6.864, "c": 6.509, "alpha": 106.5, "beta": 114.46, "gamma": 91.04}, "sites": [["Mn", "1a", 0, 0, 0], ["Mn", "1a", 0.0326, 0.5088, 0.0072], ["Mn", "1a", 0.5422, 0.7339, 0.9796], ["Ge", "1a", 0.5296, 0.2664, 0.9538], ["S", "1a", 0.0935, 0.1922, 0.7883], ["S", "1a", 0.1045, 0.7062, 0.7965], ["S", "1a", 0.4721, 0.5678, 0.2245], ["S", "1a", 0.5545, 0.9328, 0.7528], ["S", "1a", 0.6017, 0.4218, 0.7224], ["S", "1a", 0.978, 0.8195, 0.2439], ["S", "1a", 0.9555, 0.316, 0.2356]], "relaxed_in": "r²SCAN+rVV10", "starting_structure": "a calculated one from the Alexandria database"}, "ground_state": {"method": "r²SCAN+rVV10", "program": "our DFT code", "energy_above_hull_meV_per_atom": 109, "magnetic_order": "antiferromagnetic"}, "notes_on_the_results": {"notes": ["Part of Ge 4p lies far down, among the s bands, which pull its lower mark down to −13.5 eV, and can pull its centre too, which comes out at −7.09 eV, so neither is given as a value."]}, "run_times": {"this_property": ["Our DFT code, r²SCAN+rVV10 single point with density of states (22 atoms, 75 k-points, 486-point k-mesh for the density of states, spin-polarised): 4.1 min on 16 vCPUs (AMD EPYC)."]}}